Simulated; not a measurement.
{"formula": "Na3CoSc3O8", "space_group": "R-3m", "property": "magnetic ground state among collinear orders", "method": {"name": "r²SCAN+U (U = 2.3 eV on Co)", "program": "dft", "known_error": "On oxides and halides with a U in our tests, it told rightly whether a magnet has a net moment or is an antiferromagnet in 158 of 184, missed measured ordered moments by 0.3 μB on average, and gave an order to 10 of 11 that really have none. Its competing phases and elements may have used any of our builds. Put on one zero, their energies agreed within 0.13 meV per atom in nine of ten, but about one magnetic run in fifty ended in another state."}, "notes": ["The moments are spins alone, and a site's is that within a sphere whose radius is about 0.4 of its atom's shortest bond.", "A label such as O2 counts that element's sites, in the structure's order.", "In our tests on oxides, the gap in r²SCAN with a U missed measured ones by 0.5 eV on average, and was about as often too wide as too narrow."], "caution": "Some of these results are doubtful; see the notes after them.", "values": {"magnetic_order": "antiferromagnetic", "kind_of_order_is_decided_in_this_method": true, "net_moment_μB_per_formula_unit": 0.0, "site_moments_μB": {"Co": [1.15, -1.15], "O2": [0.04, -0.04]}, "list_of_orders": [{"order": "the ground state's order (spins opposed in 2/3 of the Co–Co pairs at 6.17 Å and 2/3 at 6.47 Å)", "energy_meV_per_magnetic_atom": -0.6}, {"order": "spins opposed in 2/3 of the Co–Co pairs at 6.17 Å and 1/3 at 6.47 Å", "energy_meV_per_magnetic_atom": -0.6}, {"order": "spins opposed in none of the Co–Co pairs at 6.17 Å and all at 6.47 Å", "energy_meV_per_magnetic_atom": -0.1}, {"order": "parallel spins", "energy_meV_per_magnetic_atom": 0}]}, "structure": {"cell": {"a": 6.167, "c": 16.206}, "sites": [["Na", "9d", 0.5, 0, 0.5], ["Co", "3a", 0, 0, 0], ["Sc", "9e", 0.5, 0, 0], ["O", "6c", 0, 0, 0.2661], ["O", "18h", 0.1531, 0.8469, 0.0639]], "relaxed_in": "r²SCAN+U (U = 2.3 eV on Co)", "starting_structure": "a calculated one from the Alexandria database"}, "ground_state": {"method": "r²SCAN+U", "program": "dft", "energy_above_hull_meV_per_atom": 52}, "notes_on_the_results": {"notes": ["By their coarse meshes of k-points, the list's energies can be several meV off.", "The lowest orders that were compared lie within 1 meV per magnetic atom of each other, so in this method the crystal would order only below about 10 K, if at all, unless other pairs of spins couple more strongly.", "Spins are opposed in 2/3 of the Co–Co pairs at 6.17 Å and in 2/3 at 6.47 Å. The spins form alternating (012) layers, 4.5 Å apart. With its spins parallel, the net moment is 1.00 μB per formula unit, which counts the spin outside the spheres too.", "This is the lowest state found from nine collinear starts. The list's distances and energies, per Co, are from rougher runs with fewer k-points, on the structure relaxed from parallel spins. With the full k-points, and relaxed only where that promised a gain, this state lies 0.6 meV per Co below parallel spins. Relaxing this order promised next to no gain, so its structure is the one to which the parallel start relaxed. The list leaves out the state without moments, which lies at +826.", "The electrons with a U may settle in several states, and this is the lowest that a search found in this cell. With parallel spins, the high-spin state, with moments of up to 3.2 μB, lies 62 meV per atom higher."]}}